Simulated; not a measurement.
{"formula": "Cd2OS", "space_group": "I-42d", "property": "infrared spectrum", "method": {"name": "r²SCAN, from the harmonic vibrations at Γ and the Born charges", "program": "dft", "known_error": "In our tests of r²SCAN on 200 measured infrared and Raman lines of 41 crystals, half of the frequencies were within 1.6% and nine in ten within 7%, soft ones worst, but no intensity was compared with a measurement."}, "notes": ["By symmetry, the optical modes are A1 + 3B1, seen in Raman spectra alone; 3B2 + 6E, seen in both Raman and infrared spectra; and 2A2, seen in neither.", "Only a few kinds of bond are examined in naming a mode's motion, so it may also stretch others.", "The lines are at their harmonic, transverse frequencies. Stability away from Γ wasn't calculated. Intensities are areas, averaged over directions and for a mole of the formula as it's written. A relative one has the largest as 100, and is null where symmetry forbids the line. Brackets give the direction of the field that is absorbed. Only the main shares of the kinetic energy are given.", "The remaining notes are on the crystal's structure and ground state.", "The gap of an oxide of Zn, Cd, In or tetravalent Sn in r²SCAN is often half the real one."], "caution": "Some of these results are doubtful; see the notes after them.", "structure": {"cell": {"a": 5.477, "c": 10.806}, "sites": [["Cd", "8d", 0.1973, 0.25, 0.125], ["O", "4a", 0, 0, 0], ["S", "4b", 0, 0, 0.5]], "relaxed_in": "r²SCAN", "starting_structure": "a calculated one from the Alexandria database"}, "values": {"infrared_active_lines": 9, "strongest_line_cm-1": 245, "its_intensity_km_per_mol": 689, "total_intensity_km_per_mol": 1909, "highest_polar_longitudinal_frequency_cm-1": 447, "lines": [{"frequency_cm-1": 55, "symmetry": "E (⊥ c)", "relative_intensity": 0, "raman_active": true, "kinetic_energy": "Cd 91%"}, {"frequency_cm-1": 85, "symmetry": "B1", "relative_intensity": null, "raman_active": true, "kinetic_energy": "Cd 90%"}, {"frequency_cm-1": 88, "symmetry": "E (⊥ c)", "relative_intensity": 0, "raman_active": true, "kinetic_energy": "Cd 93%"}, {"frequency_cm-1": 91, "symmetry": "B2 (∥ c)", "relative_intensity": 0, "raman_active": true, "kinetic_energy": "Cd 90%"}, {"frequency_cm-1": 136, "symmetry": "A2", "relative_intensity": null, "raman_active": false, "kinetic_energy": "Cd 100%"}, {"frequency_cm-1": 144, "symmetry": "A1", "relative_intensity": null, "raman_active": true, "kinetic_energy": "Cd 100%"}, {"frequency_cm-1": 183, "symmetry": "A2", "relative_intensity": null, "raman_active": false, "kinetic_energy": "Cd 100%"}, {"frequency_cm-1": 227, "symmetry": "B2 (∥ c)", "relative_intensity": 38, "raman_active": true, "kinetic_energy": "S 79%, Cd 19%"}, {"frequency_cm-1": 245, "symmetry": "E (⊥ c)", "relative_intensity": 100, "raman_active": true, "kinetic_energy": "S 79%, Cd 16%"}, {"frequency_cm-1": 280, "symmetry": "B1", "relative_intensity": null, "raman_active": true, "kinetic_energy": "S 91%"}, {"frequency_cm-1": 284, "symmetry": "E (⊥ c)", "relative_intensity": 0, "raman_active": true, "kinetic_energy": "S 91%"}, {"frequency_cm-1": 386, "symmetry": "E (⊥ c)", "relative_intensity": 85, "raman_active": true, "kinetic_energy": "O 87%", "motion": "stretches Cd–O"}, {"frequency_cm-1": 393, "symmetry": "B2 (∥ c)", "relative_intensity": 53, "raman_active": true, "kinetic_energy": "O 88%", "motion": "stretches Cd–O"}, {"frequency_cm-1": 406, "symmetry": "E (⊥ c)", "relative_intensity": 0, "raman_active": true, "kinetic_energy": "O 96%", "motion": "stretches Cd–O"}, {"frequency_cm-1": 436, "symmetry": "B1", "relative_intensity": null, "raman_active": true, "kinetic_energy": "O 98%", "motion": "stretches Cd–O"}]}, "ground_state": {"method": "r²SCAN", "program": "dft", "energy_above_hull_meV_per_atom": 72, "magnetic_order": "none"}, "notes_on_the_results": {"notes": ["The second strongest line, at 386 cm⁻¹, is 85% as strong as the strongest, so a small error could make them change places.", "The Born charges, as means over directions and each element's atoms, are 2.33 for Cd, −2.60 for O and −2.05 for S."]}, "run_times": {"this_property": ["r²SCAN DFPT Γ-point phonons, permittivity and Born charges with their ground state (8 atoms, 245 k-points, further k-points of its own for the field's response): 54 s on 16 vCPUs (AMD EPYC)."]}}